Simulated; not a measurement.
{"formula": "Rb4Zn3F10", "space_group": "I4/mmm", "property": "orbital make-up of the electronic states", "method": {"name": "r²SCAN, with Löwdin's projections of the states", "program": "our DFT code", "known_error": "In our tests on 61 crystals, our DFT code and VASP agreed within 0.05 eV on a centre and 1 point on a share nine times in ten, but another choice of orbitals often changes a share by 10 to 60% of itself, and typically moves a centre by 0.1 eV, or by 0.3 for an early metal's d and 0.7 for a metal's p."}, "notes": ["Our DFT code projects the states on free atoms' orbitals, made orthogonal by Löwdin's method, and our own script averages over energy, so counts and shares are approximate.", "A shell's centre is the mean energy of the middle 80% of its filled states, over all its element's atoms, and its marks are the means around their 10% and 90% points. Its count includes its share of the bonds, so a formally empty shell has one too.", "What a shell has below the lowest energy that is counted, as in the 2s bands of N, O and F, is left out, so its count can be short.", "In our tests against measurement (in arXiv:1505.05245 and arXiv:2007.11150), r²SCAN put the d states of Zn and Cd 1.6 to 3.2 eV too high.", "Energies are from the valence-band top, and states are counted down to −12 eV, or −17 for Rb 4p and Zn 3d. A shell may have gaps between its marks, so its centre is a mean and needn't be a level. Weight in a distant band can pull a mark far out, and the centre too.", "The shares of the highest filled and the lowest empty state are means over any states that are degenerate with them. Those within 0.3 eV can differ, since a flatter band nearby can outweigh that state.", "These states are calculated without spin–orbit coupling, which would split Rb 4p.", "The remaining notes are on the crystal's structure and ground state.", "The gap of a halide in r²SCAN is typically 25 to 35% too narrow, by our tests."], "caution": "Some of these results are doubtful; see the notes after them.", "values": {"filled_shells": {"Rb 4p": {"electrons_per_atom": 6.0, "centre_eV": -7.81, "lower_mark_eV": -8.2, "upper_mark_eV": -7.1}, "Zn 3d": {"electrons_per_atom": 10.0, "centre_eV": -3.24, "lower_mark_eV": -4.6, "upper_mark_eV": -1.2}, "F 2p": {"electrons_per_atom": 5.8, "centre_eV": -2.27, "lower_mark_eV": -4.6, "upper_mark_eV": -1.2}}, "shares_within_0.3_eV_of_the_valence_band_top_percent": {"F 2p": 61, "Zn 3d": 38, "the rest": 1}, "shares_within_0.3_eV_of_the_conduction_band_bottom_percent": {"F 2p": 3, "the rest": 97}, "shares_of_the_highest_filled_state_percent": {"F 2p": 60, "Zn 3d": 39, "the rest": 1}, "shares_of_the_lowest_empty_state_percent": {"F 2p": 1, "the rest": 99}}, "structure": {"cell": {"a": 4.117, "c": 30.096}, "sites": [["Rb", "4e", 0, 0, 0.2974], ["Rb", "4e", 0, 0, 0.4321], ["Zn", "2a", 0, 0, 0], ["Zn", "4e", 0, 0, 0.1364], ["F", "4c", 0, 0.5, 0], ["F", "4e", 0, 0, 0.0681], ["F", "4e", 0, 0, 0.2032], ["F", "8g", 0, 0.5, 0.1361]], "relaxed_in": "r²SCAN", "starting_structure": "a calculated one from the Alexandria database"}, "ground_state": {"method": "r²SCAN", "program": "our DFT code", "energy_above_hull_meV_per_atom": 0, "magnetic_order": "none"}, "notes_on_the_results": {"notes": ["The highest energy at which Rb 4p holds most of the states is −7.30 eV, and the next band begins 1.60 eV above that.", "The rest of the states lies in shells that aren't named, such as most elements' outer s, or in no orbital, as between the atoms. At the conduction-band bottom it is so large that the named shells are a poor description. Most metals' empty p shells aren't projected on, so their neighbours' counts and shares take in part of that weight."]}, "run_times": {"this_property": ["Our DFT code, r²SCAN single point with density of states (17 atoms, 6×6×6 k-mesh, 14×14×14 k-mesh for the density of states): 54 s on 16 vCPUs (Intel Xeon)."]}}